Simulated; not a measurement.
{"formula": "Pb3VBr8", "space_group": "R-3m", "property": "magnetic ordering temperature, exchange couplings and magnons", "method": {"name": "r²SCAN+U+rVV10 (U = 1 eV on V) fit to collinear orders' energies, with a classical Monte Carlo", "program": "The DFT code and UppASD 6.0.2", "known_error": "On oxides and fluorides with a U it was mostly too low, and came within a quarter of the measured ordering temperature for 7 of 9 in our first test but only 1 of 11 in a second, where it gave 0.1 to 2 times the measured one, and it was far too high for a ferromagnetic iodide."}, "notes": ["These values belong to the calculated collinear order, which may well not be the real one, and another order would have others.", "The couplings are from the energies of collinear orders, with the relaxed crystal held. 6 runs were made, in cells of up to 24 atoms. The k-meshes have 12 to 16 points.", "The Curie–Weiss temperature is much rougher than an ordering temperature, and can have the wrong sign where couplings compete.", "A coupling's neighbours are the number of such pairs that an atom of its first site has, on average.", "With the same couplings, quantum spins S would have mean-field and Curie–Weiss temperatures (S + 1)/S times as large as these classical ones.", "With a U the couplings and magnons may still be too strong. Classical spins order too low, which can hide that in the temperature.", "The values leave out spin–orbit coupling.", "The remaining notes are on the crystal's structure and ground state.", "In our tests on five chlorides and bromides, the gap in r²SCAN with a U was up to 1.5 eV too narrow.", "With spin–orbit coupling a gap in r²SCAN+U+rVV10 is usually too narrow, so it needn't be nearer the real one than the gap without.", "r²SCAN+U+rVV10 can choose the wrong magnetic order, or give one to a crystal that really has none."], "caution": "Some of these results are doubtful; see the notes after them.", "values": {"neel_temperature_K": null, "mean_field_temperature_K": null, "curie_weiss_temperature_K": -2.6, "model_keeps_the_order": null, "magnon_bandwidth_meV": null, "mean_spins_with_what_they_induce_μB": {"V": 3.0}, "chief_couplings": [{"pair": "V–V", "distance_Å": 8.02, "neighbours": 6, "spins": "67% opposed", "J_meV": -0.04}, {"pair": "V–V", "distance_Å": 8.54, "neighbours": 6, "spins": "67% opposed", "J_meV": -0.07}]}, "structure": {"cell": {"a": 8.537, "c": 18.977}, "sites": [["Pb", "9d", 0.5, 0, 0.5], ["V", "3b", 0, 0, 0.5], ["Br", "6c", 0, 0, 0.2569], ["Br", "18h", 0.1487, 0.8513, 0.5826]], "relaxed_in": "r²SCAN+U+rVV10 (U = 1 eV on V)", "starting_structure": "a calculated one from the Alexandria database"}, "ground_state": {"method": "r²SCAN+U+rVV10", "program": "dft", "energy_above_hull_meV_per_atom": 54, "magnetic_order": "antiferromagnetic", "kind_of_order_is_decided_in_this_method": false}, "notes_on_the_results": {"notes": ["They are fitted to E = −Σ J e·e over pairs of unit vectors, so a positive J favours parallel spins. There are 2 couplings, out to 8.5 Å, which take in those of longer bonds. The fit misses the energies by 0.02 meV per spin, where those energies span 0.45 meV per spin.", "All of one atom's couplings add up to: V +0.22 meV. In such a sum each counts as positive where it favours this order. In the model, parallel spins lie 0.45 meV per spin above this order, with the structure held.", "Cooled in UppASD, the model ends in a spiral or canted state, under 0.01 meV per spin below this order. That gain is 3.9% of the cooled state's energy. In that state the V–V pairs at 8.54 Å that are parallel in this order have a mean cosine of +0.31, and the V–V pairs at 8.54 Å that are opposed in this order have a mean cosine of −0.81. The gain is under twice what the fit misses its own energies by, so it doesn't show which state is really lower.", "In a classical Monte Carlo (UppASD) the cooled state orders at 0.30 K, against 0.90 K in mean field. Since that state isn't the collinear order that was calculated, neither of its temperatures is given as a value. In one direction the order has next to no stiffness, so the Monte Carlo's figure depends much on the shape of the sample that was simulated, and isn't given as a value.", "The remaining notes are on the crystal's structure and ground state.", "The magnetic order is undecided, since the lowest states are too close to rank with confidence. The spins lie 8.0 Å or more apart and hardly couple, so they would be paramagnetic at all but the lowest temperatures.", "The gap depends on the order: in r²SCAN+U+rVV10 and on the same k-points, another state, with a net moment of 3.0 μB per formula unit, has a gap that is 0.06 eV narrower."]}, "run_times": {"this_property": ["r²SCAN+U+rVV10 single point, 6 runs (24 atoms, spin-polarised): from 8 s (12 k-points) to 18 s (15 k-points) on 16 vCPUs (Intel Xeon), summing to 71 s.", "UppASD, classical Heisenberg Monte Carlo temperature scan with the model's ground state (2 spins and 12 couplings per cell, supercells of some thousands of spins): 29 s on 16 vCPUs (AMD EPYC).", "Together these used 27 vCPU-minutes."]}}